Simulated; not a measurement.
{"formula": "TiVPt2", "space_group": "P4/mmm", "property": "magnetic ordering temperature, exchange couplings and magnons", "method": {"name": "r²SCAN linear response, with a classical Monte Carlo", "program": "The DFT code and UppASD 6.0.2"}, "notes": ["The spins are turned slightly, with all the electrons free to relax, and the energy is mapped on E = −Σ J e·e over pairs of unit vectors, so a positive J favours parallel spins.", "The model leaves out anisotropy, which can hold a collinear order against a small gain.", "The Curie–Weiss temperature is much rougher than an ordering temperature, and can have the wrong sign where couplings compete.", "A coupling's neighbours are the number of such pairs that an atom of its first site has, on average.", "The values leave out spin–orbit coupling.", "The remaining notes are on the crystal's structure and ground state.", "r²SCAN can give a metal moments that are too large, or that the real one lacks, and can choose the wrong order."], "caution": "Some of these results are doubtful; see the notes after them.", "structure": {"cell": {"a": 3.913, "c": 3.883}, "sites": [["Ti", "1a", 0, 0, 0], ["V", "1c", 0.5, 0.5, 0], ["Pt", "2e", 0, 0.5, 0.5]], "relaxed_in": "r²SCAN", "starting_structure": "a calculated one from the Alexandria database"}, "values": {"neel_temperature_K": null, "mean_field_temperature_K": null, "curie_weiss_temperature_K": -346, "model_keeps_the_order": false, "magnon_bandwidth_meV": null, "mean_spins_with_what_they_induce_μB": {"V": 2.13}, "chief_couplings": [{"pair": "V–V", "distance_Å": 3.88, "neighbours": 2, "spins": "opposed", "J_meV": -9.2}, {"pair": "V–V", "distance_Å": 3.91, "neighbours": 4, "spins": "half opposed", "J_meV": -5.9}, {"pair": "V–V", "distance_Å": 5.51, "neighbours": 4, "spins": "opposed", "J_meV": 5.3}, {"pair": "V–V", "distance_Å": 5.51, "neighbours": 4, "spins": "parallel", "J_meV": 3.5}, {"pair": "V–V", "distance_Å": 5.53, "neighbours": 4, "spins": "opposed", "J_meV": -17.4}, {"pair": "V–V", "distance_Å": 6.76, "neighbours": 8, "spins": "parallel", "J_meV": -0.6}, {"pair": "V–V", "distance_Å": 8.7, "neighbours": 8, "spins": "half opposed", "J_meV": 0.46}, {"pair": "V–V", "distance_Å": 11.65, "neighbours": 2, "spins": "opposed", "J_meV": 1.3}]}, "ground_state": {"method": "r²SCAN", "program": "dft", "energy_above_hull_meV_per_atom": 0, "magnetic_order": "antiferromagnetic"}, "notes_on_the_results": {"notes": ["In this calculation it is a metal.", "All of one atom's couplings add up to: V +72.6 meV. In such a sum each counts as positive where it favours this order. The model fades them out between 12 and 24 Å, and each sum is of the faded ones, though the chief couplings are given whole. Pairs that the crystal's symmetry relates have different couplings in this order, which no Heisenberg model on a rigid lattice would give. The couplings are therefore averaged, and then add up to: V +80.6 meV. In the model, parallel spins lie 85 meV per spin above this order, with the structure held.", "Cooled in UppASD, the model ends in a spiral or canted state, 2.8 meV per spin below this order. That gain is 6.6% of the cooled state's energy. In that state the V–V pairs at 3.88 Å that are opposed in this order have a mean cosine of −0.77, and the V–V pairs at 5.51 Å that are opposed in this order have a mean cosine of −0.77. That is for the averaged couplings. With those that were calculated, a small turn lowers this order's energy markedly, so a canted state or another order may lie lower.", "In a classical Monte Carlo (UppASD) the cooled state orders at 232 K, against 330 K in mean field. Since that state isn't the collinear order that was calculated, neither of its temperatures is given as a value. Couplings from small turns may not hold so far from the calculated order, so they suggest only that turning some spins would lower it.", "The response is on a k-mesh of 1,053 points, with a smearing of 0.1 eV.", "A metal's distant couplings converge slowly. In our test on 142 metals of up to 16 atoms, by the force theorem, a k-mesh 1.5 times as fine, with the couplings faded out by 36 Å, changed the mean-field temperature by a median 1%. It changed those stiffnesses and magnon speeds that we would give as values by a median 3%, and one in ten by over 14%, and it reversed the order's stability against small turns in 9 of the metals.", "The remaining notes are on the crystal's structure and ground state.", "In its magnetic order, a distortion strains the crystal by up to 0.3%, which is averaged out in the structure that is given."]}, "run_times": {"this_property": ["r²SCAN single point (8 atoms, 128 k-points, spin-polarised, light settings): 12 s on 4 vCPUs (AMD EPYC).", "r²SCAN single point with exchange couplings (8 atoms, 1,053 k-points, spin-polarised): 6.0 min on 16 vCPUs (Intel Xeon).", "UppASD, classical Heisenberg Monte Carlo temperature scan with the model's ground state (2 spins and 964 couplings per cell, supercells of some thousands of spins): 4.5 min on 2 vCPUs (AMD EPYC).", "Together these used 1.8 vCPU-hours."]}}